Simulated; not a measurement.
{"series": "cyclo[C(CHCH3)CHCHCHCHCH]* → cyclo[C(CHCH2)CHCHCHCHCH]* + H* on Ru(0001)", "what_changes": "the layer that covers the face", "about": "These values are gathered from the members' own records, and the series may have further members that aren't given here. A pair of members is compared in the methods that have both. The methods disagree on it if two put it in opposite orders, each by more than any stated margin, and it's otherwise too close to tell if one is within that margin. Signs are counted likewise. A percentage is null where the mean size is within the margin. Agreement between methods doesn't show that they're right.", "quantities": [{"quantity": "the top above the reactants, in eV", "methods_and_checks": ["Plane-wave PAW DFT. rev-vdW-DF2 made the structures and vibrations, from starts that learned potentials proposed, and r²SCAN+rVV10, optB88-vdW and RPBE are single points on those structures. optB88-vdW is close kin to rev-vdW-DF2, so their agreement shows little. RPBE has no dispersion, so it binds large fragments too weakly, to the slab and to each other. A star marks what is adsorbed. Energies are electronic, with no zero-point energy unless they say so. PET-MAD ran with D3 dispersion. A covered cell keeps its whole layer, and no barrier to getting through that is counted. Against 15 barriers of small molecules on Ru, Rh, Ir and NiAl, derived from measurements (three are those of functionals that match molecular beams, one of them RPBE), the mean absolute error was 0.41 eV (46% of the mean size) in rev-vdW-DF2, 0.50 (55%) in r²SCAN+rVV10, 0.35 (39%) in optB88-vdW and 0.16 (18%) in RPBE. On average rev-vdW-DF2 put the 7 from the gas 0.56 eV (77%) too low, the 5 splittings on the surface 0.29 eV (31%) too low and the 3 recombinations 0.28 eV (22%) too high. In rev-vdW-DF2, 29 differences between them of over 0.2 eV (0.87 on average) were 58% off, and 86% had the right sign. So rev-vdW-DF2 missed our pass mark (0.2 eV and 25%, with differences under 50% off and 85% right in sign). RPBE met it. Trends between faces are barely tested. No measured case had a halogen, a precursor or a large ligand, or was on Mo or a silicide. That check is of clean faces. Among spectators only two values were checked, water's binding among O on Ru and CO's barrier to burning among O on Rh (with 0.44 of a layer, against the measured 0.5), and the mean absolute error was 0.18 eV (20% of the mean size) in rev-vdW-DF2, 0.33 (37%) in r²SCAN+rVV10, 0.18 (21%) in optB88-vdW and 0.27 (30%) in RPBE. These are too few for a pass."], "members": [{"member": "none", "rev-vdW-DF2": 0.65, "r²SCAN+rVV10": 0.64, "optB88-vdW": 0.8, "RPBE": 0.84}, {"member": "CN*, 2 in the cell, or 2.0 a nm²", "rev-vdW-DF2": 0.7, "r²SCAN+rVV10": 0.74, "optB88-vdW": 0.79, "RPBE": 0.84}], "agreement": {"margin": 0.05, "all methods but RPBE": {"on_each_member's_sign": {"agree": 2, "disagree": 0}, "on_each_pair's_order": {"agree": 0, "disagree": 0, "too_close_to_tell": 1}}, "all methods": {"on_each_member's_sign": {"agree": 2, "disagree": 0}, "on_each_pair's_order": {"agree": 0, "disagree": 0, "too_close_to_tell": 1}}, "r²SCAN+rVV10 against rev-vdW-DF2": {"on_each_member's_sign": {"agree": 2, "disagree": 0}, "on_each_pair's_order": {"agree": 0, "disagree": 0, "too_close_to_tell": 1}, "mean_difference": 0.015, "mean_absolute_difference_as_percent_of_the_mean_size": 3.7, "mean_absolute_difference_in_changes_between_members_as_percent_of_their_mean_size": null}, "optB88-vdW against rev-vdW-DF2": {"on_each_member's_sign": {"agree": 2, "disagree": 0}, "on_each_pair's_order": {"agree": 0, "disagree": 0, "too_close_to_tell": 1}, "mean_difference": 0.12, "mean_absolute_difference_as_percent_of_the_mean_size": 17.8, "mean_absolute_difference_in_changes_between_members_as_percent_of_their_mean_size": null}, "RPBE against rev-vdW-DF2": {"on_each_member's_sign": {"agree": 2, "disagree": 0}, "on_each_pair's_order": {"agree": 0, "disagree": 0, "too_close_to_tell": 1}, "mean_difference": 0.165, "mean_absolute_difference_as_percent_of_the_mean_size": 24.4, "mean_absolute_difference_in_changes_between_members_as_percent_of_their_mean_size": null}}}]}